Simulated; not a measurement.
{"material": "amorphous C₉₀B₅N₅ at 3.092 g/cm³", "nominal_atomic_percent": {"B": 5.0, "C": 90.0, "N": 5.0}, "how_its_cells_were_made": "Learned potentials (NEPs) cooled 6 melts of about 100 atoms (starting temperature 5000 to 6000 K) at 43 to 210 K/ps, at the stated density. Of several coolings of each, the amorphous one of lowest energy was annealed by the learned potential PET-MAD. The amorphous ones were 6 from NEP89. VASP, in r²SCAN+rVV10 without spin, then relaxed each glass's atoms at 0 K. Springs hindered gas molecules from forming while it was hot. The density is an input. So fast a quench leaves far more dangling bonds than a real film has, and the composition may really crystallise or unmix.", "cell": "Number 1 of 6. One cell's values scatter about the glass's.", "atoms_in_the_cell": {"B": 5, "C": 90, "N": 5}, "structure": {"method": "A learned potential's quench, last relaxed in r²SCAN+rVV10 by our DFT code.", "cubic_cell_side_angstrom": 8.65, "positions_angstrom": {"B": [[7.7, 4.46, 8.6], [7.5, 6.29, 6.02], [0.86, 7.59, 7.22], [2.74, 3.4, 6.45], [5.57, 8.03, 1.75]], "C": [[0.7, 2.59, 7.76], [8.23, 1.88, 7.02], [1.47, 4.19, 4.46], [1.29, 5.03, 7.84], [0.47, 4.99, 2.45], [2.34, 3.01, 1.9], [4.06, 4.94, 0.43], [7.11, 2.05, 1.35], [5.16, 8.46, 3.21], [6.16, 6.34, 3.84], [5.06, 5.73, 5.84], [3.71, 5.56, 5.11], [2.55, 1.11, 3.02], [1.8, 0.02, 2.68], [7.94, 3.7, 5.34], [1.41, 6.9, 5.86], [3.93, 0.13, 0.3], [5.25, 1.16, 7.01], [7.25, 7.8, 6.22], [6.37, 5.6, 5.04], [3.09, 5.12, 1.35], [0.08, 3.83, 1.87], [3.1, 1.06, 0.76], [0.72, 1.85, 0.47], [4.73, 3.09, 5.08], [7.07, 8.56, 5.03], [7.82, 8.11, 3.81], [5.13, 1.28, 3.48], [6.94, 6.21, 7.67], [8.39, 8.46, 1.41], [7.4, 3.6, 1.33], [1.06, 2.85, 1.53], [2.4, 6.4, 3.12], [5.06, 2.46, 7.47], [3.62, 6.78, 7.25], [7.6, 0.77, 7.83], [1.78, 8.02, 4.98], [4.89, 7.09, 6.5], [3.07, 7.8, 8.19], [1.72, 0.77, 0.36], [2.74, 1.66, 4.41], [6.52, 5.81, 2.52], [5.93, 3.27, 4.15], [1.3, 8.35, 1.31], [6.49, 1.91, 3.83], [8.05, 1.09, 0.56], [5.62, 1.83, 1.06], [6.37, 7.81, 3.91], [0.2, 6.12, 5.19], [4.77, 2.14, 2.29], [7.36, 1.56, 2.7], [6.81, 4.21, 4.79], [6.15, 7.53, 7.22], [2.51, 4.85, 7.09], [2.49, 3.23, 4.84], [4.25, 7.71, 4.17], [8.06, 6.14, 0.09], [7.08, 1.37, 5.02], [5.41, 0.39, 0.58], [4.56, 8.09, 5.49], [2.1, 1.03, 6.69], [5.4, 4.37, 0.53], [3.72, 4.06, 4.55], [6.08, 0.27, 7.87], [6.14, 4.35, 1.88], [7.86, 2.25, 5.73], [0.06, 6.93, 3.78], [1.49, 7.58, 3.6], [6.19, 4.91, 7.95], [0.85, 6.38, 8.32], [4.71, 0.76, 5.79], [2.13, 0.67, 5.33], [2.67, 6.08, 6.18], [3.82, 5.32, 7.75], [1.91, 0.04, 7.69], [2.84, 4.26, 2.47], [5.21, 3.57, 2.82], [7.99, 0.38, 2.73], [4.58, 3.39, 6.53], [0.38, 4.03, 7.92], [3.28, 1.89, 1.93], [2.48, 6.31, 1.62], [7.77, 6.98, 1.27], [1.77, 4.99, 3.24], [3.68, 6.48, 3.93], [1.88, 7.11, 0.65], [5.02, 4.77, 6.96], [8.21, 6.11, 2.58], [0.39, 4.62, 5.14], [4.29, 1.68, 4.72]], "N": [[4.04, 4.27, 3.2], [8.25, 8.35, 7.07], [2.0, 2.32, 7.11], [5.26, 2.84, 0.08], [6.34, 6.87, 1.56]]}}, "density": {"method": "It's an input.", "g_per_cm3": 3.09}, "pressure": {"method": "The static pressure at that density, in r²SCAN+rVV10 by our DFT code.", "known_error": "It was within 1.5 GPa of VASP's in 19 films. It depends on the quench, and isn't a prediction of a deposited film's stress.", "caution": "Some of these results are doubtful; see the notes after them.", "gpa": 16.3, "notes_on_the_results": {"caution": ["At this density the quenched network is strongly compressed, so the values below aren't those of a film that is free of stress."]}}, "thermal_conductivity": {"method": "Calculated by the harmonic theory of Allen and Feldman, in r²SCAN+rVV10 without spin, by our plane-wave PAW DFT code. That relaxed the cell's atoms again at its volume, to 0.003 eV/Å, and found its force constants by perturbation theory, at 500 eV and the k-point (¼, ¼, ¼). They were interpolated to 4×4×4 wavevectors. The long-ranged forces of the Born charges are left out in this cell, where the filled and empty levels at that k-point, which may be a defect's, lie within 0.5 eV, and the levels there are smeared by 0.05 eV. A mode's diffusivity sums its couplings to the others by the heat flux, and we gave that sum's delta function a Gaussian's standard deviation of 3 meV, which is four spacings of the lower half of the modes. The modes have Bose–Einstein statistics, and the structure is frozen at every temperature. Anharmonicity, the long free paths of sound waves, any electrons' heat and a film's interfaces are left out.", "known_error": "It failed its check, and can read far too low. For 17 films of silicon nitride, silicon and carbon at room temperature, it gave a median 0.7 of the measured value, and 0.4 to 1.0 for eight in ten. It told them apart no better than one constant does. Hydrogenated silicon came out at a third of the measured value, and a bulk diamond-like carbon at under a tenth. Three carbon films read 0.8 to 1.5 at room temperature, and 0.4 to 0.9 at 100 K.", "cautions": ["Some of these results are doubtful; see the notes after them."], "at_300_k_w_per_m_k": 2.19, "along_x_y_and_z_at_300_k_w_per_m_k": [1.81, 2.53, 2.22], "by_temperature_w_per_m_k": {"100 K": 0.445, "150 K": 0.881, "200 K": 1.35, "250 K": 1.79, "300 K": 2.19, "400 K": 2.8, "500 K": 3.22, "600 K": 3.5}, "notes_on_the_results": {"cautions": ["In this cell, halving or doubling the Gaussian changes the value at 300 K by 16%.", "In this cell, halving or doubling the Gaussian changes the value at 100 K by 51%."]}}, "run_times": ["r²SCAN+rVV10 relaxation, perturbation theory and Allen–Feldman sums in our DFT code (100 atoms): 266 s on 16 vCPUs (AMD EPYC)."]}